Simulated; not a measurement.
{"formula": "Cs2ZnNiF6", "space_group": "R-3m", "property": "effective masses", "method": {"name": "r²SCAN+U without spin–orbit coupling or phonons, as the bare bands' conductivity masses, averaged over each edge's carriers at 300 K", "program": "The DFT code and BoltzTraP2 26.3.1"}, "notes": ["A carrier's mass is the harmonic mean over directions.", "The distance to the next band is the least at one k-point, among the states within 0.1 eV of the edge.", "The masses are averaged over magnetic domains.", "The moments are held in their order, which a real crystal may have lost at 300 K. Another order, even of nearly the same energy, can halve or double a heavy mass.", "Values are capped at 50 mₑ. A heavier mass is only rough, and the interpolation's noise can make it far too light.", "These masses can depend strongly on the U, and with the same U two codes differed by a quarter in one of our tests. Real carriers in such a crystal may hop as small polarons, which are left out.", "The remaining notes are on the crystal's structure and ground state.", "In our tests on five chlorides and bromides, the gap in r²SCAN with a U was up to 1.5 eV too narrow. We have tested no fluoride, whose gap may be several eV too narrow.", "r²SCAN+U can choose the wrong magnetic order, or give one to a crystal that really has none."], "caution": "Some of these results are doubtful; see the notes after them.", "values": {"electron_mass_mₑ": 16, "electron_masses_by_direction_mₑ": {"in the ab plane": 11, "along c": "over 50"}, "electron_density_of_states_mass_mₑ": 9.7, "effective_density_of_conduction_states_at_300_K_per_cm3": 7.6e+20, "distance_to_the_next_conduction_band_of_its_spin_eV": 0.04, "hole_mass_mₑ": 6.2, "hole_masses_by_direction_mₑ": {"in the ab plane": 4.7, "along c": 17}, "hole_density_of_states_mass_mₑ": 6.2, "effective_density_of_valence_states_at_300_K_per_cm3": 3.9e+20, "distance_to_the_next_valence_band_of_its_spin_eV": 0.02}, "structure": {"cell": {"a": 6.101, "c": 29.572}, "sites": [["Cs", "6c", 0, 0, 0.1282], ["Cs", "6c", 0, 0, 0.2871], ["Zn", "3a", 0, 0, 0], ["Zn", "3b", 0, 0, 0.5], ["Ni", "6c", 0, 0, 0.4074], ["F", "18h", 0.1429, 0.8571, 0.4542], ["F", "18h", 0.1655, 0.8345, 0.0391]], "relaxed_in": "r²SCAN+U (U = 2.4 eV on Ni)", "starting_structure": "a calculated one from the Alexandria database"}, "ground_state": {"method": "r²SCAN+U", "program": "dft", "energy_above_hull_meV_per_atom": 11, "magnetic_order": "antiferromagnetic"}, "notes_on_the_results": {"notes": ["Electrons: 11.1 mₑ in the ab plane and 190 along c, with a harmonic mean of 16.1. Their density-of-states mass, with all bands and valleys, is 9.70 mₑ. At the edge's own wavevector, the next band of its spin lies 0.16 eV higher. Among the states within 0.1 eV of the edge, that vertical distance falls to about 0.04 eV.", "HSE06 puts a band edge in another valley, so the masses may differ from these.", "The magnetic cell is twice as large as the crystal's primitive cell. That folds the bands, so the next band can be the same one, brought from another wavevector."], "on_the_method": {"known_error": "We have no test on magnets or on bands as narrow as its electrons' and holes', whose masses depend strongly on the functional and the U, and whose real carriers often hop as small polarons."}}, "run_times": {"this_property": ["r²SCAN+U single point with band energies, 7 runs (40 atoms, 54 k-points, spin-polarised): from 37 s (bands at 1 k-point) to 4.0 min (bands at 160 k-points) on 16 vCPUs (Intel Xeon), summing to 19 min.", "BoltzTraP2, band interpolation and Boltzmann transport (40 atoms, 34 bands, 111 irreducible k-points): 5 s on 4 vCPUs (AMD EPYC).", "Together these used 5.0 vCPU-hours."]}}